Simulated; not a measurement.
{"formula": "YScCu2", "space_group": "P4/mmm", "property": "plasma frequency and Fermi velocity", "method": {"name": "r²SCAN", "program": "The DFT code and BoltzTraP2 26.3.1", "known_error": "In our tests on 28 metals, its plasma frequencies missed the measured ones by 13% in the median and were mostly too high, most of all in the magnets Fe and FeSn, at 1.7 and 2.6 times the measured."}, "notes": ["BoltzTraP2 interpolated the bands from 252 irreducible k-points. The sums over the Fermi surface are at 300 K, without spin–orbit coupling. The plasma frequency is Drude's, unscreened. All electrons are taken to have one mean free path λ, which isn't calculated. Correlations that make electrons heavier are left out."], "caution": "The crystal's structure or ground state is in some doubt; see the notes after the results.", "values": {"plasma_frequency_eV": 4.79, "rms_fermi_velocity_1e5_m_per_s": 5.22, "resistivity_times_mean_free_path_1e-16_ohm_m2": 11.6, "lowest_plasma_frequency_eV": 3.99, "highest_plasma_frequency_eV": 5.14, "resistivity_times_mean_free_path_along_best_axis_1e-16_ohm_m2": 10.4, "resistivity_times_mean_free_path_along_worst_axis_1e-16_ohm_m2": 14.9}, "structure": {"cell": {"a": 3.344, "c": 6.717}, "sites": [["Y", "1a", 0, 0, 0], ["Sc", "1b", 0, 0, 0.5], ["Cu", "2h", 0.5, 0.5, 0.2832]], "relaxed_in": "r²SCAN", "starting_structure": "a calculated one from the Alexandria database"}, "ground_state": {"method": "r²SCAN", "program": "dft", "energy_above_hull_meV_per_atom": 18, "magnetic_order": "none"}, "notes_on_the_results": {"notes": ["The plasma frequency is 5.14 eV in the ab plane and 3.99 along c, with a root mean square of 4.79. On their own k-mesh, these sums have 0.60 states per eV and atom at the Fermi level.", "The resistivity times λ is 10.4 × 10⁻¹⁶ Ω m² in the ab plane and 14.9 along c, with a harmonic mean of 11.6.", "The remaining notes are on the crystal's structure and ground state.", "Learned potentials relaxed some other structures of this formula and put them higher, and DFT didn't calculate them, so one may still be lower."]}, "run_times": {"this_property": ["r²SCAN single point with band energies, 3 runs (4 atoms, 576 k-points): from 10 s (bands at 105 k-points) to 18 s (bands at 320 k-points) on 4 vCPUs (AMD EPYC), summing to 44 s.", "BoltzTraP2, band interpolation and Boltzmann transport, 2 runs (4 atoms, 4 bands): 6 s (105 irreducible k-points) and 6 s (252 irreducible k-points) on 4 vCPUs (AMD EPYC).", "Together these used 3.7 vCPU-minutes."]}}